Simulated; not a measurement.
{"formula": "MnCoAl2", "space_group": "P4/mmm", "property": "Bader charges", "method": {"name": "r²SCAN, with Bader's analysis of the density", "program": "our DFT code", "known_error": "In our tests on over 100 crystals, our DFT code's and VASP's mean charges of an element differed by 0.01 e in the median, and by about 0.3 e at most, in perchlorates, where our DFT code's match a calculation with all the electrons."}, "notes": ["A Bader charge is not an oxidation state: in a salt it's usually smaller, and in an alloy it also counts how the atoms share the space.", "Our own script averages the atoms' charges, and gives any maximum of the density on a bond between two like atoms of a non-metal or metalloid to those atoms.", "Electrons between the atoms, as in an electride, count as an atom's unless the density has a maximum there.", "The remaining notes are on the crystal's structure and ground state.", "r²SCAN puts the magnetic metals Cr, Fe and Co too low in energy beside many of their compounds, so one that has been made can seem unstable, most of all where that element is among its competing phases.", "r²SCAN can give a metal moments that are too large, or that the real one lacks, and can choose the wrong order."], "caution": "The crystal's structure or ground state is in some doubt; see the notes after the results.", "values": {"mean_charges_e": {"Mn": -0.64, "Co": -2.32, "Al": 1.48}, "mean_basin_volumes_Å3": {"Mn": 15.8, "Co": 19.0, "Al": 7.4}}, "structure": {"cell": {"a": 2.801, "c": 6.32}, "sites": [["Mn", "1a", 0, 0, 0], ["Co", "1b", 0, 0, 0.5], ["Al", "2h", 0.5, 0.5, 0.2737]], "relaxed_in": "r²SCAN", "starting_structure": "a calculated one from the Materials Project"}, "ground_state": {"method": "r²SCAN", "program": "our DFT code", "energy_above_hull_meV_per_atom": 20, "magnetic_order": "ferrimagnetic"}, "notes_on_the_results": {"notes": ["The remaining notes are on the crystal's structure and ground state.", "Learned potentials relaxed some other structures of this formula and put them higher, and DFT didn't calculate them, so one may still be lower."]}, "run_times": {"this_property": ["Our DFT code, r²SCAN single point with Bader charges (4 atoms, 4,046 k-points, spin-polarised): 43 s on 4 vCPUs (AMD EPYC)."]}}